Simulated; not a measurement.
{"formula": "Fe6IrSi", "space_group": "P4/mmm", "property": "Bader charges", "method": {"name": "r²SCAN, with Bader's analysis of the density", "program": "our DFT code", "known_error": "In our tests on over 100 crystals, our DFT code's and VASP's mean charges of an element differed by 0.01 e in the median, and by about 0.3 e at most, in perchlorates, where our DFT code's match a calculation with all the electrons."}, "notes": ["Sites are numbered by element in the order of the structure's list, and are given only where an element's atoms differ by 0.05 e or more.", "A Bader charge is not an oxidation state: in a salt it's usually smaller, and in an alloy it also counts how the atoms share the space.", "Our own script averages the atoms' charges, and gives any maximum of the density on a bond between two like atoms of a non-metal or metalloid to those atoms.", "Electrons between the atoms, as in an electride, count as an atom's unless the density has a maximum there.", "The values leave out spin–orbit coupling.", "The remaining notes are on the crystal's structure and ground state.", "r²SCAN puts the magnetic metals Cr, Fe and Co too low in energy beside many of their compounds, so one that has been made can seem unstable, most of all where that element is among its competing phases.", "The magnetic orders were compared without spin–orbit coupling, which is strong on Ir, and can change which is lowest.", "r²SCAN can give a metal moments that are too large, or that the real one lacks, and can choose the wrong order."], "values": {"mean_charges_e": {"Fe": 0.25, "Ir": -1.17, "Si": -0.31}, "charges_of_unlike_sites_e": {"Fe1": 0.17, "Fe2": 0.28, "Fe3": 0.26}, "mean_basin_volumes_Å3": {"Fe": 10.8, "Ir": 18.2, "Si": 13.9}}, "structure": {"cell": {"a": 4.09, "c": 5.789}, "sites": [["Fe", "1a", 0, 0, 0], ["Fe", "1d", 0.5, 0.5, 0.5], ["Fe", "4i", 0, 0.5, 0.2445], ["Ir", "1b", 0, 0, 0.5], ["Si", "1c", 0.5, 0.5, 0]], "relaxed_in": "r²SCAN", "starting_structure": "a calculated one from the Open Quantum Materials Database"}, "ground_state": {"method": "r²SCAN", "program": "our DFT code", "energy_above_hull_meV_per_atom": 72, "magnetic_order": "ferromagnetic"}, "run_times": {"this_property": ["Our DFT code, r²SCAN single point with Bader charges (8 atoms, 864 k-points, spin-polarised): 85 s on 4 vCPUs (AMD EPYC)."]}}